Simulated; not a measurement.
{"formula": "SiSe2", "space_group": "I4/mcm", "property": "point defect", "of": {"defect": "B on Si's site"}, "method": {"name": "HSE06 supercell at one k-point, with the atoms held where r²SCAN+rVV10 left them after a search in PBEsol, and corrected for its size", "program": "VASP 6.6.1, with our DFT code for the band gap and the permittivities, and pydefect 0.10.1 for the correction"}, "notes": ["Charges from +1 to −1 were calculated, in a supercell of 48 atoms whose images lie 11.8 Å apart. There, at one mean-value k-point, away from Γ, VASP relaxed seven defect structures with PBEsol, and then, with r²SCAN+rVV10, the best at each charge that the defect held. A relaxation stops, often at its first step in the second functional, once it is predicted to gain under 4 meV more in the first or 8 meV in the second, and that gain is counted. One that runs out of steps may have up to 50 meV left. The size correction (after Kumagai and Oba) uses a static permittivity of 4.2 to 9.0 by axis.", "Only the nearest neighbours are listed, so longer bonds may be left out.", "The remaining notes are on the crystal's structure and ground state.", "The gap in r²SCAN+rVV10 is typically 20 to 30% too narrow, by our tests."], "caution": "Some of these results are doubtful; see the notes after them.", "structure": {"cell": {"a": 7.822, "c": 5.91}, "sites": [["Si", "4b", 0, 0.5, 0.25], ["Se", "8h", 0.1573, 0.6573, 0]], "relaxed_in": "r²SCAN+rVV10", "starting_structure": "a calculated one from the Materials Project"}, "values": {"host_band_gap_eV": 2.5, "stable_charges": [0, -1], "transition_levels": [{"charges": "0/-1", "above_valence_band_eV": 0.84, "below_conduction_band_eV": 1.67}]}, "ground_state": {"method": "r²SCAN+rVV10", "program": "our DFT code", "energy_above_hull_meV_per_atom": 30, "magnetic_order": "none"}, "notes_on_the_results": {"notes": ["VASP then ran HSE06 on two of the defect's structures and on the perfect cell, with the atoms held. Those are the states that were stable in r²SCAN or might become so, and the hybrid hasn't tested any other charge. The valence-band top is the perfect cell's highest level, moved by r²SCAN's step from its k-point to the true top, and the gap of 2.5 eV is HSE06's by our DFT code.", "As the Fermi level rises through the gap, the defect's charge goes from 0 to −1. (0/−1) lies 0.84 eV above the valence-band top and 1.67 eV below the conduction-band bottom. No positive state was found to be stable in the gap.", "Counting from the valence-band top, the study from r²SCAN+rVV10's energies, in the same gap, has (0/−1) at 0.95 eV.", "At a charge of −1, it has 4 Se at 2.09 Å, where Si had 4 Se at 2.28 Å. At a charge of 0, with one unpaired electron and 80% of the atoms' spin on four Se, it has 4 Se at 2.07 Å, where Si had 4 Se at 2.28 Å.", "HSE06 often makes so wide a gap too narrow, by a few tenths of an eV or, in the widest, by over 2 eV, so levels may lie further from one edge or both than is given, and one just inside the true gap may be missed.", "The remaining notes are on the crystal's structure and ground state.", "The crystal lies 30 meV per atom above another structure of this formula, one built by analogy with a form of SiS₂, in space group P2_1/c, whose strongest bonds, judged by their lengths, form layers."], "on_the_method": {"known_error": "Only two deep acceptors' levels were checked, which were 0.06 and 0.13 eV deeper than measured."}}, "run_times": {"this_property": ["Our DFT code, r²SCAN single point, 2 runs (6 atoms): 5 s (45 k-points) and 7 s (256 k-points) on 4 vCPUs (AMD EPYC).", "Our DFT code, r²SCAN single point with band energies, 3 runs (6 atoms, 45 k-points): from 5 s (bands at 25 k-points) to 10 s (bands at 60 k-points) on 4 vCPUs (AMD EPYC), summing to 22 s.", "Our DFT code, HSE06 single point with band energies (6 atoms, 45 k-points, bands at 3 k-points): 19 s on 16 vCPUs (Intel Xeon).", "Our DFT code, r²SCAN single point with band energies (6 atoms, 5×5×5 k-mesh, bands at 4 k-points): 5 s on 4 vCPUs (Intel Xeon).", "Our DFT code, r²SCAN DFPT Γ-point phonons, permittivity and Born charges with their ground state (6 atoms, 96 k-points, further k-points of its own for the field's response): 21 s on 16 vCPUs (Intel Xeon).", "pydefect, finite-size charge corrections, 13 runs: 2 to 3 s each on 4 vCPUs, summing to 29 s.", "Its runs, timed or not, include those on the perfect crystal, and the semilocal search for the defect's structures."]}}